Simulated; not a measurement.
{"formula": "BaYFe4O7", "space_group": "P2_1", "property": "refractive index and optical absorption", "method": {"name": "r²SCAN+U by independent particles, moved to HSE06's gap, without excitons, local fields, phonons or spin–orbit coupling", "program": "dft", "known_error": "We have no test on magnets, and in our tests on 54 other crystals with direct gaps over 1.2 eV, it missed the refractive index measured below the gap by 3% on average."}, "notes": ["In a magnet one shift for all transitions is crude, and those within an ion's own shell, which colour many such crystals, are missing.", "The onsets share the error of HSE06's gap. In our tests on 44 magnetic insulators of 3d metals, HSE06 missed the measured gap, mostly an edge of absorption, by 0.7 eV on average, and was usually too wide.", "Coordinates of k are in the reciprocal axes of the conventional cell.", "The remaining notes are on the crystal's structure and ground state.", "In our tests on oxides, the gap in r²SCAN with a U missed measured ones by 0.5 eV on average, and was about as often too wide as too narrow.", "r²SCAN+U can choose the wrong magnetic order, or give one to a crystal that really has none.", "With a U, an order of the d orbitals can distort a crystal far more than it really does."], "caution": "The crystal's structure or ground state is in some doubt; see the notes after the results.", "structure": {"cell": {"a": 6.266, "b": 9.175, "c": 6.293, "beta": 91}, "sites": [["Ba", "2a", 0.231, 0, 0.2657], ["Y", "2a", 0.2461, 0.2522, 0.7521], ["Fe", "2a", 0.0088, 0.8739, 0.768], ["Fe", "2a", 0.2433, 0.6263, 0.4941], ["Fe", "2a", 0.2835, 0.63, 0.9729], ["Fe", "2a", 0.4971, 0.87, 0.7302], ["O", "2a", 0.029, 0.2422, 0.4579], ["O", "2a", 0.0482, 0.7785, 0.0344], ["O", "2a", 0.219, 0.4961, 0.74], ["O", "2a", 0.2377, 0.495, 0.2322], ["O", "2a", 0.2441, 1, 0.7195], ["O", "2a", 0.4381, 0.2194, 0.0564], ["O", "2a", 0.4573, 0.776, 0.4374]], "relaxed_in": "r²SCAN+U (U = 2.5 eV on Fe)", "starting_structure": "a calculated one from the Materials Project"}, "values": {"refractive_index_at_long_wavelengths": 2.06, "electronic_permittivity": 4.26, "refractive_index_at_589_nm": 2.23, "refractive_index_at_589_nm_by_polarisation": {"at 41° from c": 2.15, "at 42° from a": 2.25, "along b": 2.28}, "birefringence_at_long_wavelengths": 0.042, "birefringence_at_589_nm": 0.131, "abbe_number": null, "onset_of_direct_absorption_at_1_per_μm_eV": 2.34, "onset_above_band_gap_eV": 0.02, "onset_of_direct_absorption_at_10_per_μm_eV": 3.68, "direct_absorption_at_589_nm_per_μm": 0, "efficiency_of_an_ideal_solar_cell_0.5_μm_thick_by_direct_absorption_percent": 13.9}, "ground_state": {"method": "r²SCAN+U", "program": "dft", "energy_above_hull_meV_per_atom": 39, "magnetic_order": "ferrimagnetic"}, "notes_on_the_results": {"notes": ["Every transition is moved up by 0.56 eV, which makes the least direct gap 2.34 eV, as in HSE06. The band gap in HSE06 is 2.31 eV, and without a phonon or the flip of a spin nothing is absorbed between the two.", "The transition across r²SCAN+U's least direct gap, at a point near k = (0.21, 0.19, −0.03), is weak: its Kane energy 2|p|²/m is 0.06 eV, as a mean over polarisations. The first transition at that point whose mean Kane energy is 1 eV or more lies 2.86 eV higher.", "The polarisations' onsets lie close together: their spread, from where one reaches 1 per μm to where all do, is 0.03 eV.", "Up to 9 eV, the mean ε₂, smoothed, has peaks of 1.4 at 2.5 eV, 3.9 at 7.0 eV and 4.1 at 8.4 eV.", "The mean index rises by 0.0196 from 656 to 486 nm, for an Abbe number of 62.8, which doesn't count, since the crystal absorbs at or near those wavelengths.", "Sunlight (AM1.5G) offers 8.7 mA/cm² above the band gap of 2.31 eV, of which a film 500 nm thick on a mirror, with no reflection at its front, absorbs 7.5. With only the radiative loss of a perfect absorber with that gap, a film's efficiency would be 13.9%.", "The remaining notes are on the crystal's structure and ground state.", "The crystal's relaxation began in space group F-43m with 13 atoms in the primitive cell, and didn't keep that symmetry.", "The lowest calculated mixture of competing phases rests on the fitted energy of Fe, with which that metal's compounds are usually off by 0.1 eV for each of its atoms, and seldom by over 0.3. Alloys and other metal-rich compounds of Fe are left out in r²SCAN+U, and one of them might lower the mixture."]}, "run_times": {"this_property": ["HSE06 single point with band energies (26 atoms, 24 k-points, bands at 5 k-points, spin-polarised): 3.1 min on 16 vCPUs (AMD EPYC).", "r²SCAN+U single point with independent-particle optics, 2 runs (26 atoms, 96 k-points, spin-polarised): 3.5 min (1 k-point for the optics, 97 empty bands) and 41 min (138 empty bands) on 16 vCPUs (AMD EPYC).", "Together these used 13 vCPU-hours."]}}